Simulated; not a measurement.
{"formula": "Hf2Ni2Ir", "space_group": "P4/mbm", "property": "optical response and colour of a metal", "method": {"name": "r²SCAN", "program": "dft", "known_error": "In our tests on 21 metals, its reflectance near 633 nm missed the measured one by 4 percentage points in the median, but by 19 to 28 in copper, TiN and AuAl₂, and in an earlier test by 38 in VN."}, "notes": ["The spectrum is that of independent particles, without local fields or spin–orbit coupling. The free electrons' damping isn't calculated, but taken as 0.1 eV. The transitions between bands are smeared by 0.1 eV, and their lifetimes, which would smooth peaks and dips, are left out.", "A reflectance is a flat surface's at normal incidence, and the colour is that of its mirror reflection in daylight. They and ε are means over polarisations. The film is free-standing and has that mean ε, and the sunlight is AM1.5G. The sphere is far smaller than the wavelength, and a value for a range is a mean over photon energy. The dip is the lowest clear local minimum from 390 to 750 nm, and its place is only rough.", "The lowest plasmon is taken as the first energy at which ε₁ rises through zero with an ε₂ under 2, or under 5 if that zero is sharp. The strongest peak of energy loss can lie far higher. Over 8 eV ε₁ often grazes zero, so the plasmon can be many eV wide, and another zero could have counted. Its energy hasn't been tested against measurement."], "values": {"unscreened_plasma_energy_of_free_electrons_eV": 3.88, "least_unscreened_plasma_energy_over_polarisations_eV": 3.56, "polarisation_of_plasmon_and_onset": "along c", "lowest_plasmon_eV": 14.39, "interband_onset_eV": null, "reflectance_percent": {"450 nm": 45, "550 nm": 53, "633 nm": 56, "650 nm": 57}, "permittivity_at_633_nm": {"ε1": -3.5, "ε2": 16}, "dip_in_reflectance": {"wavelength_nm": 440, "reflectance_percent": 44}, "interband_ε2": {"0.5 eV": 85, "0.75 eV": 36, "1 eV": 35, "1.25 eV": 33, "1.5 eV": 28, "2 eV": 15, "3 eV": 16, "5 eV": 12}, "plasmonic_quality_−ε1/ε2_at_633_nm": 0.22, "colour_CIELAB": {"L*": 77, "a*": 1, "b*": 8, "C*": 8}, "sunlight_absorbed_by_an_opaque_piece_percent": 41, "daylight_through_a_10_nm_film_percent": 29, "width_of_hyperbolic_range_eV": 0.0, "absorption_of_a_small_sphere_in_water_um2_per_um3": {"400 to 700 nm": 14, "700 to 1350 nm": 5.5}, "mean_interband_ε2_from_800_to_2500_nm": 38}, "structure": {"cell": {"a": 6.856, "c": 3.217}, "sites": [["Hf", "4g", 0.1824, 0.6824, 0], ["Ni", "4h", 0.3797, 0.8797, 0.5], ["Ir", "2b", 0, 0, 0.5]], "relaxed_in": "r²SCAN", "starting_structure": "a calculated one from the Alexandria database"}, "ground_state": {"method": "r²SCAN", "program": "dft", "energy_above_hull_meV_per_atom": 87, "magnetic_order": "none"}, "notes_on_the_results": {"notes": ["The free electrons' plasma energy is 3.88 eV (3.6 across c and 4.4 along c). The plasmon is given for light polarised along c, where the crystal conducts best. That polarisation's ε₁ first rises through zero at 0.87 eV, but with an ε₂ of 42 that is too damped to count as a plasmon. The lowest zero that is sharp, or has little loss, is the plasmon at 14.39 eV.", "For light polarised along c, the ε₂ of the transitions between bands is already over 1 at 0.3 eV, the lowest energy that is looked at, so no onset is given. A clear window, in which it stays under 1 just above the plasmon, is looked for only where the plasmon lies under 5 eV.", "At 633 nm, by axis, ε is 4.3 + 16i across c and −19 + 16i along c. Depending on the polarisation, it reflects 46% across c and 77% along c, a contrast of 30 points by the unrounded values.", "The absorption of a small sphere of it in water has no strong, clear peak between 0.5 and 5 eV, but rises to 45 μm² per μm³ by 5 eV. The sphere's plasmon needs ε₁ near −3.5 and a small ε₂.", "From 1.52 eV to 2.70 eV, ε₁ is negative for one polarisation and positive for another, and that is the widest of several such stretches. But to count as hyperbolic it has to be larger in size than ε₂ in both, and no such range is 0.05 eV wide. Within that stretch it comes nearest at 2.49 eV, where ε is 5.6 + 15i across c and −3.7 + 9.8i along c."]}, "run_times": {"this_property": ["r²SCAN single point with independent-particle optics (10 atoms, 400 k-points, 200-point k-mesh for the optics, 205 bands, k·p interpolation between the k-points): 3.2 min on 4 vCPUs (Intel Xeon)."]}}